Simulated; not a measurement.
{"formula": "MnTaV2O8", "space_group": "Cmmm", "property": "magnetic ground state among collinear orders", "method": {"name": "r²SCAN", "program": "dft", "known_error": "On insulators without a U in our tests, it told rightly whether a magnet has a net moment or is an antiferromagnet in 124 of 135, missed measured ordered moments by 0.4 μB on average, and gave an order to 9 of 22 that really have none. Its competing phases and elements may have used any of our builds. Put on one zero, their energies agreed within 0.13 meV per atom in nine of ten, but about one magnetic run in fifty ended in another state."}, "notes": ["The moments are spins alone, and a site's is that within a sphere whose radius is about 0.4 of its atom's shortest bond.", "A label such as O1 counts that element's sites, in the structure's order.", "The values with spin–orbit coupling rest on a further run, with no atom moved and the spins started along c. All the others leave it out."], "caution": "Some of these results are doubtful; see the notes after them.", "structure": {"cell": {"a": 6.416, "b": 6.389, "c": 6.057}, "sites": [["Mn", "2a", 0, 0, 0], ["Ta", "2d", 0, 0, 0.5], ["V", "4l", 0, 0.5, 0.243], ["O", "4i", 0, 0.3055, 0], ["O", "4j", 0, 0.3058, 0.5], ["O", "8o", 0.2062, 0, 0.2559]], "relaxed_in": "r²SCAN", "starting_structure": "a calculated one from the Alexandria database"}, "values": {"magnetic_order": "ferromagnetic", "kind_of_order_is_decided_in_this_method": true, "net_moment_μB_per_formula_unit": 6.0, "magnetisation_T": 0.56, "site_moments_μB": {"Mn": 3.3, "V": 0.9, "O1": -0.06}, "with_spin_orbit": {"sizes_of_spin_moments_μB": {"Mn": 3.3, "V": 0.9}, "net_spin_moment_μB_per_formula_unit": 6.0}, "without_it_on_the_same_k_points": {"sizes_of_spin_moments_μB": {"Mn": 3.3, "V": 0.9}, "net_spin_moment_μB_per_formula_unit": 6.0}, "list_of_orders": [{"order": "parallel spins", "energy_meV_per_magnetic_atom": 0}, {"order": "spins opposed in none of the V–V pairs at 2.94 Å, all at 3.11 Å and none of the Mn–V pairs at 3.52 Å", "energy_meV_per_magnetic_atom": 6.2}, {"order": "spins opposed in none of the V–V pairs at 2.94 Å, none at 3.11 Å and 1/4 of the Mn–V pairs at 3.52 Å", "energy_meV_per_magnetic_atom": 25}, {"order": "spins opposed in all of the V–V pairs at 2.94 Å, none at 3.11 Å and half of the Mn–V pairs at 3.52 Å", "energy_meV_per_magnetic_atom": 35}, {"order": "Mn opposed to V (spins opposed in none of the V–V pairs at 2.94 Å, none at 3.11 Å and all of the Mn–V pairs at 3.52 Å) (0.7 μB on V)", "energy_meV_per_magnetic_atom": 124}]}, "ground_state": {"method": "r²SCAN", "program": "dft", "energy_above_hull_meV_per_atom": 37}, "notes_on_the_results": {"notes": ["By their coarse meshes of k-points, the list's energies can be several meV off.", "This is the lowest state found from 14 collinear starts. The list's distances and energies, per Mn or V atom, are from rougher runs with fewer k-points, on the structure relaxed from parallel spins. The list leaves out further states, from +40 up.", "Without a U, the gap in r²SCAN of a compound with moments on an open d shell can be several times too narrow."]}}